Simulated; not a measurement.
{"formula": "LaSbO4", "space_group": "P2_1/c", "property": "band gap", "method": {"name": "HSE06, without phonons or spin–orbit coupling, but for the values that name the coupling", "program": "our DFT code"}, "notes": ["The change that spin–orbit coupling makes to the gap is from HSE06 made self-consistent with it."], "caution": "The crystal's structure or ground state is in some doubt; see the notes after the results.", "values": {"band_gap_eV": 4.96, "gap_type": "direct", "valence_top_at": "Γ", "conduction_bottom_at": "Γ", "least_direct_gap_eV": 4.96, "band_gap_with_spin_orbit_eV": 4.95, "least_direct_gap_with_spin_orbit_eV": 4.95}, "structure": {"cell": {"a": 5.421, "b": 5.095, "c": 13.672, "beta": 109.52}, "sites": [["La", "4e", 0.1553, 0.1994, 0.1638], ["Sb", "4e", 0.4189, 0.2485, 0.4306], ["O", "4e", 0.0877, 0.1244, 0.333], ["O", "4e", 0.2563, 0.5638, 0.4722], ["O", "4e", 0.3632, 0.0714, 0.5552], ["O", "4e", 0.4948, 0.1045, 0.8136]], "relaxed_in": "r²SCAN", "starting_structure": "a calculated one from the Materials Project"}, "ground_state": {"method": "r²SCAN", "program": "our DFT code", "energy_above_hull_meV_per_atom": 0, "band_gap_eV": 3.89, "band_gap_with_spin_orbit_eV": 3.88, "magnetic_order": "none"}, "notes_on_the_results": {"notes": ["The remaining notes are on the crystal's structure and ground state.", "Only estimates put some other structures of this formula higher, so one may still be lower. They rest partly on a stored DFT result in ABINIT's r²SCAN, shifted by a fit to the scale of our DFT code's r²SCAN, and partly on a structure that a learned potential relaxed, and DFT didn't."], "on_the_method": {"known_error": "In our tests on crystals other than halides to which it gave 4 to 6 eV, HSE06 missed 14 measured band gaps by 0.4 eV on average, nearly always too narrow, and 28 edges of absorption by as much, either way."}}, "run_times": {"this_property": ["Our DFT code, HSE06 single point, 2 runs (24 atoms): 10 s (12 k-points) and 17 s (18 k-points) on 16 vCPUs.", "Our DFT code, HSE06+SOC single point (24 atoms, 12 k-points): 56 s on 16 vCPUs (AMD EPYC).", "Together these used 22 vCPU-minutes."]}}